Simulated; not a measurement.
{"formula": "ScF3", "space_group": "Pm-3m", "property": "Seebeck coefficient against doping and temperature", "of": {"carriers": "electrons"}, "method": {"name": "Boltzmann equation at a constant relaxation time, on r²SCAN's bands with spin–orbit coupling", "program": "The DFT code and BoltzTraP2 26.3.1"}, "notes": ["BoltzTraP2 interpolated the bands from 84 k-points that symmetry leaves distinct, and misses further points near the edges by about 2 meV.", "Each mass is that of one parabolic band with as many electrons and the same conductivity or Seebeck coefficient.", "While one sign of carrier conducts, the coefficient depends on how the relaxation time changes with energy, and not on its length. The second set of values has scattering in proportion to the density of states, which in doped crystals missed measurements by more, nearly always falling short, and sometimes had the wrong sign.", "Doping only moves the Fermi level in the static crystal's bands, which is crude at 10²¹ per cm³. Phonon drag and polarons are left out, and whether the crystal can be so doped or so heated isn't calculated.", "The remaining notes are on the crystal's structure and ground state.", "The gap of a halide in r²SCAN is typically 25 to 35% too narrow, by our tests."], "caution": "Some of these results are doubtful; see the notes after them.", "structure": {"cell": {"a": 4.03}, "sites": [["Sc", "1a", 0, 0, 0], ["F", "3d", 0.5, 0, 0]], "relaxed_in": "r²SCAN", "starting_structure": "a measured one from the Crystallography Open Database"}, "values": {"net_doping_per_cm3": [1e+18, 1e+19, 1e+20, 1e+21], "seebeck_coefficient_microvolt_per_K": {"300 K": [-747, -549, -352, -162], "600 K": [-816, -617, -419, -222], "900 K": [-852, -653, -455, -257]}, "seebeck_coefficient_with_scattering_by_density_of_states_microvolt_per_K": {"300 K": [-698, -500, -308, -143], "600 K": [-794, -596, -398, -207], "900 K": [-834, -636, -438, -242]}, "conductivity_over_relaxation_time_1e18_per_ohm_m_s": {"300 K": [0.015, 0.15, 1.5, 15], "600 K": [0.015, 0.15, 1.5, 15], "900 K": [0.014, 0.14, 1.4, 14]}, "fermi_level_above_the_conduction_band_bottom_eV": {"300 K": [-0.15, -0.1, -0.03, 0.04], "600 K": [-0.37, -0.25, -0.13, 0.01], "900 K": [-0.59, -0.42, -0.23, -0.04]}, "conductivity_mass_in_electron_masses": {"300 K": [1.8, 1.8, 1.8, 1.8], "600 K": [1.9, 1.9, 1.9, 1.9], "900 K": [2.0, 2.0, 2.0, 2.0]}, "seebeck_mass_in_electron_masses": {"300 K": [7.1, 7.2, 7.1, 6.8], "600 K": [6.1, 6.1, 6.0, 5.8], "900 K": [5.3, 5.3, 5.3, 5.2]}, "highest_power_factor_over_relaxation_time_1e10_W_per_m_K2_s": {"300 K": 40, "600 K": 73, "900 K": 94}, "doping_at_that_power_factor_per_cm3": {"300 K": 1e+21, "600 K": 1e+21, "900 K": 1e+21}, "seebeck_coefficient_at_that_power_factor_microvolt_per_K": {"300 K": -162, "600 K": -222, "900 K": -257}, "gap_of_these_bands_eV": 6.96}, "ground_state": {"method": "r²SCAN", "program": "dft", "energy_above_hull_meV_per_atom": 0, "magnetic_order": "none"}, "notes_on_the_results": {"notes": ["The bands have a gap of 6.96 eV, against a gap of 6.98 eV without spin–orbit coupling.", "Within 0.3 eV of their bottom, the conduction bands have minima at Γ (one valley, shared by 2 bands) and at Γ (one valley, 0.02 eV higher).", "The highest power factor is sought among the dopings of 10¹⁷ to 10²¹ per cm³ that give the coefficient the carriers' own sign, and leave the Fermi level within 0.5 eV of the gap. At 300, 600 and 900 K it is still rising at one of those limits."], "on_the_method": {"known_error": "In our only tests with gaps over 1 eV in r²SCAN, on three oxides and TiCoSb, whose gaps reach 2.2 eV, it fell short of all 14 measured coefficients, typically by a third."}}, "run_times": {"this_property": ["r²SCAN+SOC single point with band energies, 2 runs (4 atoms, 128 k-points): 7 s (bands at 35 k-points) and 13 s (bands at 89 k-points) on 4 vCPUs (AMD EPYC).", "BoltzTraP2, band interpolation and Boltzmann transport (4 atoms, 9 bands, 84 irreducible k-points): 8 s on 4 vCPUs (AMD EPYC).", "BoltzTraP2, band interpolation and search for valleys (4 atoms, 9 bands, 84 irreducible k-points): 4 s on 4 vCPUs (AMD EPYC).", "Together these used 2.1 vCPU-minutes."]}}